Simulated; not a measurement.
{"formula": "Ag2Ga2GeO6", "space_group": "C2/m", "property": "orbital make-up of the electronic states", "method": {"name": "r²SCAN, with Löwdin's projections of the states", "program": "our DFT code", "known_error": "In our tests on 61 crystals, our DFT code and VASP agreed within 0.05 eV on a centre and 1 point on a share nine times in ten, but another choice of orbitals often changes a share by 10 to 60% of itself, and typically moves a centre by 0.1 eV, or by 0.3 for an early metal's d and 0.7 for a metal's p."}, "notes": ["Our DFT code projects the states on free atoms' orbitals, made orthogonal by Löwdin's method, and our own script averages over energy, so counts and shares are approximate.", "A shell's centre is the mean energy of the middle 80% of its filled states, over all its element's atoms, and its marks are the means around their 10% and 90% points. Its count includes its share of the bonds, so a formally empty shell has one too.", "What a shell has below the lowest energy that is counted, as in the 2s bands of N, O and F, is left out, so its count can be short.", "Energies are from the valence-band top, and states are counted down to −12 eV, or −17 for Ga 4s and Ge 4s. A shell may have gaps between its marks, so its centre is a mean and needn't be a level. Weight in a distant band can pull a mark far out, and the centre too.", "The shares of the highest filled and the lowest empty state are means over any states that are degenerate with them. Those within 0.3 eV can differ, since a flatter band nearby can outweigh that state.", "The remaining notes are on the crystal's structure and ground state.", "r²SCAN puts Cu's and Ag's filled d levels too high, so such a compound's gap is typically 0.8 to 1.5 eV too narrow, and can close."], "caution": "Some of these results are doubtful; see the notes after them.", "values": {"filled_shells": {"Ag 4d": {"electrons_per_atom": 9.8, "centre_eV": -2.85, "lower_mark_eV": -4.3, "upper_mark_eV": -1.4}, "Ga 4s": {"electrons_per_atom": 0.5, "centre_eV": -6.7, "lower_mark_eV": -8.0, "upper_mark_eV": -4.3}, "Ga 4p": {"electrons_per_atom": 0.7, "centre_eV": -4.73, "lower_mark_eV": -6.6, "upper_mark_eV": -2.5}, "Ge 4s": {"electrons_per_atom": 0.6, "centre_eV": -8.47, "lower_mark_eV": -8.8, "upper_mark_eV": -6.2}, "Ge 4p": {"electrons_per_atom": 0.9, "centre_eV": -5.42, "lower_mark_eV": -6.6, "upper_mark_eV": -3.2}, "O 2p": {"electrons_per_atom": 5.0, "centre_eV": -3.84, "lower_mark_eV": -6.9, "upper_mark_eV": -1.6}}, "shares_within_0.3_eV_of_the_valence_band_top_percent": {"Ag 4d": 56, "O 2p": 36, "the rest": 8}, "shares_within_0.3_eV_of_the_conduction_band_bottom_percent": {"Ag 4d": 15, "O 2p": 11, "Ga 4s": 10, "Ge 4s": 5, "Ga 4p": 1, "the rest": 59}, "shares_of_the_highest_filled_state_percent": {"Ag 4d": 55, "O 2p": 39, "the rest": 6}, "shares_of_the_lowest_empty_state_percent": {"Ag 4d": 16, "Ga 4s": 11, "O 2p": 8, "Ge 4s": 5, "the rest": 60}}, "structure": {"cell": {"a": 5.076, "b": 8.806, "c": 6.344, "beta": 101.43}, "sites": [["Ag", "4g", 0, 0.1659, 0], ["Ga", "4h", 0, 0.3377, 0.5], ["Ge", "2c", 0, 0, 0.5], ["O", "4i", 0.3538, 0, 0.6552], ["O", "8j", 0.1175, 0.1634, 0.3379]], "relaxed_in": "r²SCAN", "starting_structure": "a calculated one from the Alexandria database"}, "ground_state": {"method": "r²SCAN", "program": "our DFT code", "energy_above_hull_meV_per_atom": 53, "magnetic_order": "none"}, "notes_on_the_results": {"notes": ["The rest of the states lies in shells that aren't named, such as most elements' outer s, or in no orbital, as between the atoms. At the conduction-band bottom it is so large that the named shells are a poor description. Most metals' empty p shells aren't projected on, so their neighbours' counts and shares take in part of that weight."]}, "run_times": {"this_property": ["Our DFT code, r²SCAN single point with density of states (11 atoms, 144 k-points, 1,521-point k-mesh for the density of states): 25 s on 16 vCPUs (AMD EPYC)."]}}